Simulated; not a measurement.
{"formula": "C12H14O10", "space_group": "P-1", "property": "effective masses", "method": {"name": "r²SCAN+rVV10 without spin–orbit coupling or phonons, as the bare bands' conductivity masses, averaged over each edge's carriers at 300 K", "program": "The DFT code and BoltzTraP2 26.3.1"}, "notes": ["A carrier's mass is the harmonic mean over directions.", "The distance to the next band is the least at one k-point, among the states within 0.1 eV of the edge.", "A density-of-states mass gives the effective density of states at 300 K, and can lie under the conductivity mass where a band isn't parabolic.", "Values are capped at 50 mₑ. A heavier mass is only rough, and the interpolation's noise can make it far too light.", "Coordinates of k are in the reciprocal axes of the conventional cell.", "The remaining notes are on the crystal's structure and ground state.", "In a crystal of molecules, the gap in r²SCAN+rVV10 was typically 35 to 45% narrower than by G₀W₀ in our tests."], "caution": "Some of these results are doubtful; see the notes after them.", "values": {"electron_mass_mₑ": 7.1, "electron_masses_by_direction_mₑ": {"at 4° from the normal to the bc plane": 3.1, "at 9° from the normal to the ab plane": 15, "at 8° from b": 27}, "electron_density_of_states_mass_mₑ": 4.6, "effective_density_of_conduction_states_at_300_K_per_cm3": 2.5e+20, "conduction_bottom_at": "Γ", "distance_to_the_next_conduction_band_eV": 0.0, "hole_mass_mₑ": 31, "hole_masses_by_direction_mₑ": {"along a": 11, "along b": "over 50", "along c": "over 50"}, "hole_density_of_states_mass_mₑ": 9.2, "effective_density_of_valence_states_at_300_K_per_cm3": 7.1e+20, "valence_top_at": "zone-boundary point k = (0.5, 0, 0.5)", "distance_to_the_next_valence_band_eV": 0.15}, "structure": {"cell": {"a": 3.7, "b": 11.019, "c": 15.629, "alpha": 89.55, "beta": 89.36, "gamma": 88.95}, "sites": [["C", "2i", 0.0002, 0.1202, 0.4753], ["C", "2i", -0.0372, 0.08, 0.8755], ["C", "2i", 0.1233, 0.9101, 0.4432], ["C", "2i", 0.1256, 0.0324, 0.4181], ["C", "2i", 0.2378, 0.8057, 0.3881], ["C", "2i", 0.2583, 0.5593, 0.1714], ["C", "2i", 0.2797, 0.0731, 0.3344], ["C", "2i", 0.3143, 0.2949, 0.1076], ["C", "2i", 0.3323, 0.5668, 0.6032], ["C", "2i", 0.3897, 0.523, 0.0845], ["C", "2i", 0.3951, 0.4039, 0.0538], ["C", "2i", 0.4969, 0.6168, 0.0304], ["H", "2i", 0.0093, 0.2149, 0.457], ["H", "2i", 0.0323, 0.1455, 0.1057], ["H", "2i", 0.1547, 0.9255, 0.0604], ["H", "2i", 0.0619, 0.4844, 0.7338], ["H", "2i", 0.1887, 0.7357, 0.277], ["H", "2i", 0.2486, 0.9002, 0.1708], ["H", "2i", 0.1595, 0.1528, 0.8733], ["H", "2i", 0.2806, 0.2093, 0.2562], ["H", "2i", 0.2597, 0.9672, 0.8025], ["H", "2i", 0.2517, 0.6466, 0.6401], ["H", "2i", 0.2265, 0.5753, 0.5383], ["H", "2i", 0.3344, 0.3903, 0.6301], ["H", "2i", 0.3737, 0.4396, 0.3999], ["H", "2i", 0.4851, 0.7087, 0.0543], ["O", "2i", 0.0274, 0.4864, 0.2065], ["O", "2i", 0.1046, 0.2195, 0.0688], ["O", "2i", 0.087, 0.8039, 0.3131], ["O", "2i", 0.1616, 0.1816, 0.3113], ["O", "2i", 0.1364, 0.9657, 0.8584], ["O", "2i", 0.1873, 0.4625, 0.6456], ["O", "2i", 0.3612, 0.6546, 0.2029], ["O", "2i", 0.4492, 0.2786, 0.1781], ["O", "2i", 0.4426, 0.7269, 0.4166], ["O", "2i", 0.5013, 0.0122, 0.2941]], "relaxed_in": "r²SCAN+rVV10", "starting_structure": "a measured one from the Crystallography Open Database"}, "ground_state": {"method": "r²SCAN+rVV10", "program": "dft", "energy_above_hull_meV_per_atom": 165, "magnetic_order": "none"}, "notes_on_the_results": {"notes": ["Holes, whose edge lies at the zone-boundary point k = (0.5, 0, 0.5): 11.1 mₑ along a, 120 along b and 7900 along c, with a harmonic mean of 30.5. Their density-of-states mass, with all bands and valleys, is 9.25 mₑ. At the edge's own wavevector, the next band lies 0.23 eV lower. Among the states within 0.1 eV of the edge, that vertical distance falls to about 0.15 eV.", "HSE06 puts the valence top at Γ, so the holes' masses may differ from these.", "The remaining notes are on the crystal's structure and ground state.", "Its volume ends 7% smaller than in the measured structure from which it began. The calculation leaves out thermal and zero-point expansion."], "on_the_method": {"known_error": "We have no test on crystals of molecules or on bands as narrow as its electrons' and holes', whose masses depend strongly on the functional, and whose real carriers often hop as small polarons."}}, "run_times": {"this_property": ["r²SCAN+rVV10 single point with band energies, 4 runs (72 atoms, 16 k-points): from 28 s (bands at 43 k-points) to 94 s (bands at 320 k-points) on 16 vCPUs, summing to 3.7 min.", "BoltzTraP2, band interpolation and Boltzmann transport (72 atoms, 11 bands, 125 irreducible k-points): 3 s on 4 vCPUs (AMD EPYC).", "Together these used 60 vCPU-minutes."]}}